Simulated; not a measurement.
{"formula": "C13H6S12", "space_group": "P-1", "property": "electric field gradients and quadrupole couplings", "method": {"name": "r²SCAN+rVV10", "program": "dft", "known_error": "In our tests on 74 crystals, 83 quadrupole couplings of various elements lay typically 10% from the measured ones, and within 25% four times in five, though small ones can be far off."}, "notes": ["The gradients are for atoms at rest. Vzz is the tensor's principal value of largest size. A coupling is the size of eQVzz/h, for the isotope's tabulated quadrupole moment Q (Stone, IAEA, INDC(NDS)-0833, 2021). A site's number counts its element's sites in the structure's order.", "Our tests had no ²H. Where water or a CH₃, NH₃ or NH₄ group turns, a measured coupling is an average, and can be far smaller."], "caution": "Some of these results are doubtful; see the notes after them.", "values": {"sites": {"C1": {"Vzz_1e21_V_per_m2": 1.64, "asymmetry": 0.24}, "C2": {"Vzz_1e21_V_per_m2": 2.74, "asymmetry": 0.21}, "C3": {"Vzz_1e21_V_per_m2": 2.25, "asymmetry": 0.33}, "C4": {"Vzz_1e21_V_per_m2": 2.57, "asymmetry": 0.12}, "C5": {"Vzz_1e21_V_per_m2": 1.73, "asymmetry": 0.39}, "C6": {"Vzz_1e21_V_per_m2": 2.88, "asymmetry": 0.34}, "C7": {"Vzz_1e21_V_per_m2": 1.75, "asymmetry": 0.34}, "C8": {"Vzz_1e21_V_per_m2": 2.76, "asymmetry": 0.44}, "C9": {"Vzz_1e21_V_per_m2": 1.73, "asymmetry": 0.38}, "C10": {"Vzz_1e21_V_per_m2": 1.71, "asymmetry": 0.19}, "C11": {"Vzz_1e21_V_per_m2": 3.24, "asymmetry": 0.87}, "C12": {"Vzz_1e21_V_per_m2": 2.6, "asymmetry": 0.5}, "C13": {"Vzz_1e21_V_per_m2": 1.7, "asymmetry": 0.34}, "H1": {"Vzz_1e21_V_per_m2": 2.72, "asymmetry": 0.03, "isotope": "2H", "quadrupole_coupling_size_MHz": 0.188, "highest_NQR_line_MHz": 0.142}, "H2": {"Vzz_1e21_V_per_m2": 2.73, "asymmetry": 0.03, "isotope": "2H", "quadrupole_coupling_size_MHz": 0.189, "highest_NQR_line_MHz": 0.143}, "H3": {"Vzz_1e21_V_per_m2": 2.71, "asymmetry": 0.03, "isotope": "2H", "quadrupole_coupling_size_MHz": 0.188, "highest_NQR_line_MHz": 0.142}, "H4": {"Vzz_1e21_V_per_m2": 2.61, "asymmetry": 0.03, "isotope": "2H", "quadrupole_coupling_size_MHz": 0.18, "highest_NQR_line_MHz": 0.137}, "H5": {"Vzz_1e21_V_per_m2": 2.77, "asymmetry": 0.03, "isotope": "2H", "quadrupole_coupling_size_MHz": 0.191, "highest_NQR_line_MHz": 0.145}, "H6": {"Vzz_1e21_V_per_m2": 2.7, "asymmetry": 0.03, "isotope": "2H", "quadrupole_coupling_size_MHz": 0.187, "highest_NQR_line_MHz": 0.141}, "S1": {"Vzz_1e21_V_per_m2": -26.1, "asymmetry": 0.68, "Vzz_axis": "at 87° to its shortest bond (to C)", "isotope": "33S", "quadrupole_coupling_size_MHz": 43.7, "highest_NQR_line_MHz": 23.5}, "S2": {"Vzz_1e21_V_per_m2": -24.5, "asymmetry": 0.75, "Vzz_axis": "at 88° to its shortest bond (to C)", "isotope": "33S", "quadrupole_coupling_size_MHz": 41.1, "highest_NQR_line_MHz": 22.4}, "S3": {"Vzz_1e21_V_per_m2": -23.1, "asymmetry": 0.8, "Vzz_axis": "at 88° to its shortest bond (to C)", "isotope": "33S", "quadrupole_coupling_size_MHz": 38.8, "highest_NQR_line_MHz": 21.3}, "S4": {"Vzz_1e21_V_per_m2": -22.7, "asymmetry": 0.83, "Vzz_axis": "at 86° to its shortest bond (to C)", "isotope": "33S", "quadrupole_coupling_size_MHz": 38.2, "highest_NQR_line_MHz": 21.1}, "S5": {"Vzz_1e21_V_per_m2": -23.4, "asymmetry": 0.82, "Vzz_axis": "at 89° to its shortest bond (to C)", "isotope": "33S", "quadrupole_coupling_size_MHz": 39.2, "highest_NQR_line_MHz": 21.7}, "S6": {"Vzz_1e21_V_per_m2": -23.1, "asymmetry": 0.82, "Vzz_axis": "at 88° to its shortest bond (to C)", "isotope": "33S", "quadrupole_coupling_size_MHz": 38.8, "highest_NQR_line_MHz": 21.4}, "S7": {"Vzz_1e21_V_per_m2": -23.1, "asymmetry": 0.8, "Vzz_axis": "at 88° to its shortest bond (to C)", "isotope": "33S", "quadrupole_coupling_size_MHz": 38.8, "highest_NQR_line_MHz": 21.4}, "S8": {"Vzz_1e21_V_per_m2": -23.5, "asymmetry": 0.79, "Vzz_axis": "at 89° to its shortest bond (to C)", "isotope": "33S", "quadrupole_coupling_size_MHz": 39.4, "highest_NQR_line_MHz": 21.7}, "S9": {"Vzz_1e21_V_per_m2": -22.4, "asymmetry": 0.83, "Vzz_axis": "at 86° to its shortest bond (to C)", "isotope": "33S", "quadrupole_coupling_size_MHz": 37.6, "highest_NQR_line_MHz": 20.9}, "S10": {"Vzz_1e21_V_per_m2": -23.0, "asymmetry": 0.81, "Vzz_axis": "at 88° to its shortest bond (to C)", "isotope": "33S", "quadrupole_coupling_size_MHz": 38.6, "highest_NQR_line_MHz": 21.3}, "S11": {"Vzz_1e21_V_per_m2": -25.2, "asymmetry": 0.67, "Vzz_axis": "at 89° to its shortest bond (to C)", "isotope": "33S", "quadrupole_coupling_size_MHz": 42.2, "highest_NQR_line_MHz": 22.6}, "S12": {"Vzz_1e21_V_per_m2": -25.5, "asymmetry": 0.67, "Vzz_axis": "at 88° to its shortest bond (to C)", "isotope": "33S", "quadrupole_coupling_size_MHz": 42.8, "highest_NQR_line_MHz": 23.0}}}, "structure": {"cell": {"a": 6.383, "b": 9.222, "c": 17.008, "alpha": 83.24, "beta": 81.9, "gamma": 69.68}, "sites": [["C", "2i", 0.033, 0.1347, 0.226], ["C", "2i", 0.036, 0.8819, 0.4243], ["C", "2i", 0.0702, 0.9797, 0.3619], ["C", "2i", 0.0813, 0.4943, 0.3588], ["C", "2i", 0.0873, 0.6675, 0.5371], ["C", "2i", 0.0928, 0.3604, 0.1052], ["C", "2i", 0.0977, 0.7372, 0.16], ["C", "2i", 0.1174, 0.5913, 0.2963], ["C", "2i", 0.1341, 0.2789, 0.4705], ["C", "2i", 0.2562, 0.0774, 0.2338], ["C", "2i", 0.2903, 0.8618, 0.044], ["C", "2i", 0.2999, 0.3261, 0.147], ["C", "2i", 0.3162, 0.6875, 0.1727], ["H", "2i", -0.0137, 0.4812, 0.1114], ["H", "2i", 0.1355, 0.3413, 0.042], ["H", "2i", 0.2595, 0.3717, 0.2056], ["H", "2i", 0.2645, 0.9718, 0.0685], ["H", "2i", 0.3374, 0.8689, 0.98], ["H", "2i", 0.4163, 0.3776, 0.1113], ["S", "2i", 0.0321, 0.8156, 0.0642], ["S", "2i", 0.0852, 0.7592, 0.8578], ["S", "2i", 0.096, 0.2854, 0.7602], ["S", "2i", 0.1479, 0.8893, 0.6893], ["S", "2i", 0.1876, 0.5112, 0.6056], ["S", "2i", 0.234, 0.1219, 0.5388], ["S", "2i", 0.2575, 0.7579, 0.4772], ["S", "2i", 0.3043, 0.3685, 0.4102], ["S", "2i", 0.3354, 0.9927, 0.3277], ["S", "2i", 0.3859, 0.6047, 0.2668], ["S", "2i", 0.4548, 0.1187, 0.1628], ["S", "2i", 0.49, 0.2909, 0.9072]], "relaxed_in": "r²SCAN+rVV10", "starting_structure": "a measured one from the Crystallography Open Database"}, "ground_state": {"method": "r²SCAN+rVV10", "program": "dft", "energy_above_hull_meV_per_atom": 301, "magnetic_order": "none"}, "notes_on_the_results": {"notes": ["By Löwdin's projections, S1's p orbital along the axis of Vzz holds 1.84 electrons, and the two across it 1.12 each on average; S11's p orbital along the axis of Vzz holds 1.84 electrons, and the two across it 1.13 each on average; S12's p orbital along the axis of Vzz holds 1.84 electrons, and the two across it 1.13 each on average. These counts move charge from anions to cations, so they compare only between sites with like neighbours, and to about 0.03 electron. In our tests such counts followed large changes of a gradient, but not always those of about 10%.", "Where the asymmetry is near 1, Vzz's sign and axis say little.", "The remaining notes are on the crystal's structure and ground state.", "In our tests on crystals of molecules, so narrow a gap in r²SCAN+rVV10 was typically 25 to 40% narrower than HSE06's, which may itself be too narrow."]}, "run_times": {"this_property": ["r²SCAN+rVV10 single point with electric field gradients (62 atoms, 40 k-points): 19 s on 16 vCPUs (AMD EPYC).", "r²SCAN+rVV10 single point (62 atoms, 40 k-points): 65 s on 16 vCPUs (Intel Xeon).", "Together these used 22 vCPU-minutes."]}}